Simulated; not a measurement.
{"formula": "Ca3MgNi8", "space_group": "R3m", "property": "electric field gradients and quadrupole couplings", "method": {"name": "r²SCAN", "program": "our DFT code", "known_error": "In our tests on 74 crystals, none a known magnet or with a U, 83 quadrupole couplings lay typically 10% from the measured ones, but small ones can be far off, and in four salts with nearly degenerate d orbitals Fe's Mössbauer splittings were mostly 1.6 to 3 times too large."}, "notes": ["The gradients are for atoms at rest. Vzz is the tensor's principal value of largest size. A coupling is the size of eQVzz/h, for the isotope's tabulated quadrupole moment Q (Stone, IAEA, INDC(NDS)-0833, 2021). A site's number counts its element's sites in the structure's order.", "The gradient at Ni1, Ni2, Ni3 and Ni4 is less sure than the known error says. In our repeats of gradients over 0.3 × 10²¹ V/m² that passed our other checks, our DFT code's and VASP's sizes differed by over a quarter at 17 of 48 sites of Ni and 12 of 44 of Ir, against 4% of all others.", "The gradients are those of the magnetic state, whose order, uneven filling of the orbitals or slight distortion can give a site a gradient or an asymmetry that the structure's symmetry forbids. Where it makes a site's atoms differ, the largest is given. An NQR line leaves out the hyperfine field of that order, which would split it."], "caution": "Some of these results are doubtful; see the notes after them.", "values": {"sites": {"Ca1": {"Vzz_1e21_V_per_m2": 1.04, "asymmetry": 0.0, "isotope": "43Ca", "quadrupole_coupling_size_MHz": 1.03, "highest_NQR_line_MHz": 0.22}, "Ca2": {"Vzz_1e21_V_per_m2": -0.18, "asymmetry": 0.0, "isotope": "43Ca", "quadrupole_coupling_size_MHz": 0.176, "highest_NQR_line_MHz": 0.038}, "Ca3": {"Vzz_1e21_V_per_m2": -0.89, "asymmetry": 0.0, "isotope": "43Ca", "quadrupole_coupling_size_MHz": 0.875, "highest_NQR_line_MHz": 0.188}, "Mg": {"Vzz_1e21_V_per_m2": 0.03}, "Ni1": {"Vzz_1e21_V_per_m2": -0.7, "asymmetry": 0.0, "isotope": "61Ni", "quadrupole_coupling_size_MHz": 2.72, "highest_NQR_line_MHz": 1.36}, "Ni2": {"Vzz_1e21_V_per_m2": -3.56, "asymmetry": 0.0, "isotope": "61Ni", "quadrupole_coupling_size_MHz": 13.9, "highest_NQR_line_MHz": 6.97}, "Ni3": {"Vzz_1e21_V_per_m2": -2.19, "asymmetry": 0.53, "isotope": "61Ni", "quadrupole_coupling_size_MHz": 8.58, "highest_NQR_line_MHz": 4.48}, "Ni4": {"Vzz_1e21_V_per_m2": -1.93, "asymmetry": 0.68, "isotope": "61Ni", "quadrupole_coupling_size_MHz": 7.58, "highest_NQR_line_MHz": 4.07}}}, "structure": {"cell": {"a": 4.967, "c": 24.404}, "sites": [["Ca", "3a", 0, 0, 0], ["Ca", "3a", 0, 0, 0.1265], ["Ca", "3a", 0, 0, 0.5037], ["Mg", "3a", 0, 0, 0.6269], ["Ni", "3a", 0, 0, 0.3135], ["Ni", "3a", 0, 0, 0.8142], ["Ni", "9b", 0.1656, 0.8344, 0.8996], ["Ni", "9b", 0.169, 0.831, 0.3952]], "relaxed_in": "r²SCAN", "starting_structure": "a calculated one from the Alexandria database"}, "ground_state": {"method": "r²SCAN", "program": "our DFT code", "energy_above_hull_meV_per_atom": 4, "magnetic_order": "ferromagnetic", "kind_of_order_is_decided_in_this_method": false}, "notes_on_the_results": {"notes": ["At Ca1, Ca2, Ca3, Ni1, Ni2, Ni3 and Ni4, a coarser mesh of k-points may change the gradient by up to a quarter, or by 0.04 × 10²¹ V/m² where it is small.", "At Mg the asymmetry comes out as 0.00, with Vzz along c (towards a neighbouring Ca), and 25Mg's coupling and highest NQR line as 0.129 and 0.039 MHz. Only Vzz is given as a value, and it shows only that the gradient is near zero, since in a metal so small a one may be mostly the k-mesh's noise.", "The remaining notes are on the crystal's structure and ground state.", "The magnetic order is undecided, since the lowest states are too close to rank with confidence. DFT often gives a metal weak moments that the real one lacks, so this one's may not be real."]}, "run_times": {"this_property": ["Our DFT code, r²SCAN single point with electric field gradients, 2 runs (12 atoms, spin-polarised): 64 s (500 k-points) and 2.0 min (1,323 k-points) on 16 vCPUs (AMD EPYC)."]}}